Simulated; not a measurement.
{"series": "Cu on Mg's site in different crystals", "what_changes": "the host, in order of its band gap", "about": "These values are gathered from the members' own records, and the series may have further members that aren't given here. A pair of members is compared in the methods that have both. The methods disagree on it if two put it in opposite orders, each by more than any stated margin, and it's otherwise too close to tell if one is within that margin. Signs are counted likewise. A percentage is null where the mean size is within the margin. Agreement between methods doesn't show that they're right.", "quantities": [{"quantity": "the donor level, at which it stops being positive, in eV below the conduction-band bottom", "methods_and_checks": ["Each member is one guest atom in a supercell at one k-point, corrected for the cell's size, and usually by a larger cell in r²SCAN, which in narrow gaps has four. With VASP its structures were searched for in PBEsol and relaxed in r²SCAN, with rVV10 where that is named. The hybrids HSE06 and DD-RSH-CAM, in our DFT code, start mainly from those and from each other's, and r²SCAN's levels are set against HSE06's band edges, so the three aren't independent. Spin–orbit coupling is left out. Where an element has several sites, members may be on different ones. A value that isn't settled is left out, and the members' own records have further doubts. On 104 measured levels r²SCAN was 14% of the gap off on average, which passed our mark. It missed on 3d metals on a site and in Ge. On 105 measured levels HSE06 was 13% of the gap off on average, which passed our mark. It missed on 3d metals on a site, on interstitials and in Ge. On 98 measured levels DD-RSH-CAM was 16% of the gap off on average, which passed our mark. It missed on 3d metals on a site, on interstitials, in Ge, on single acceptors, on interstitial hydrogen and on 3d metals. The tests of the method as it's run here weren't blind: the calculation, and our rules for which values count, were refined after results on those cases had been seen, though nothing was fitted to them. In earlier blind tests against measurement, all three passed our mark on hydrogen and missed it on single donors, and r²SCAN passed it on 3d metals and missed it on single acceptors. A level in the gap is never negative, so the tally of signs says nothing here."], "members": [{"member": "MgZn7Se8 (F-43m)", "note": "None is counted, though there may be one, in each method."}, {"member": "MgZn3Se4 (P-43m)", "note": "It isn't settled in DD-RSH-CAM.", "r²SCAN": 2.26, "HSE06": 2.59}, {"member": "Mg3CdTe4 (P-43m)", "note": "It isn't settled in DD-RSH-CAM.", "r²SCAN+rVV10": 2.45, "HSE06": 2.69}, {"member": "MgZnSe2 (P-4m2)", "note": "It is (+2/0) in DD-RSH-CAM.", "r²SCAN+rVV10": 2.58, "HSE06": 2.9, "DD-RSH-CAM": 3.56}, {"member": "MgZnO2 (Pmc2_1)", "r²SCAN": 2.57, "HSE06": 3.19, "DD-RSH-CAM": 4.38}, {"member": "MgO (Fm-3m)", "note": "It has no larger supercell.", "r²SCAN": 4.62, "HSE06": 5.18, "DD-RSH-CAM": 6.41}, {"member": "MgAl2O4 (Fd-3m)", "r²SCAN": 5.52, "HSE06": 6.23, "DD-RSH-CAM": 7.62}], "agreement": {"margin": 0.05, "all methods": {"on_each_member's_sign": {"agree": 6, "disagree": 0}, "on_each_pair's_order": {"agree": 10, "disagree": 0}}, "r²SCAN against HSE06": {"on_each_member's_sign": {"agree": 4, "disagree": 0}, "on_each_pair's_order": {"agree": 6, "disagree": 0}, "mean_difference": -0.555, "mean_absolute_difference_as_percent_of_the_mean_size": 12.9, "mean_absolute_difference_in_changes_between_members_as_percent_of_their_mean_size": 9.3}, "DD-RSH-CAM against HSE06": {"on_each_member's_sign": {"agree": 4, "disagree": 0}, "on_each_pair's_order": {"agree": 6, "disagree": 0}, "mean_difference": 1.12, "mean_absolute_difference_as_percent_of_the_mean_size": 25.5, "mean_absolute_difference_in_changes_between_members_as_percent_of_their_mean_size": 18.6}, "r²SCAN+rVV10 against HSE06": {"on_each_member's_sign": {"agree": 2, "disagree": 0}, "on_each_pair's_order": {"agree": 1, "disagree": 0}, "mean_difference": -0.28, "mean_absolute_difference_as_percent_of_the_mean_size": 10.0, "mean_absolute_difference_in_changes_between_members_as_percent_of_their_mean_size": 38.1}}}, {"quantity": "the acceptor level, at which it turns negative, in eV above the valence-band top", "methods_and_checks": ["Each member is one guest atom in a supercell at one k-point, corrected for the cell's size, and usually by a larger cell in r²SCAN, which in narrow gaps has four. With VASP its structures were searched for in PBEsol and relaxed in r²SCAN, with rVV10 where that is named. The hybrids HSE06 and DD-RSH-CAM, in our DFT code, start mainly from those and from each other's, and r²SCAN's levels are set against HSE06's band edges, so the three aren't independent. Spin–orbit coupling is left out. Where an element has several sites, members may be on different ones. A value that isn't settled is left out, and the members' own records have further doubts. On 104 measured levels r²SCAN was 14% of the gap off on average, which passed our mark. It missed on 3d metals on a site and in Ge. On 105 measured levels HSE06 was 13% of the gap off on average, which passed our mark. It missed on 3d metals on a site, on interstitials and in Ge. On 98 measured levels DD-RSH-CAM was 16% of the gap off on average, which passed our mark. It missed on 3d metals on a site, on interstitials, in Ge, on single acceptors, on interstitial hydrogen and on 3d metals. The tests of the method as it's run here weren't blind: the calculation, and our rules for which values count, were refined after results on those cases had been seen, though nothing was fitted to them. In earlier blind tests against measurement, all three passed our mark on hydrogen and missed it on single donors, and r²SCAN passed it on 3d metals and missed it on single acceptors. A level in the gap is never negative, so the tally of signs says nothing here."], "members": [{"member": "MgZn7Se8 (F-43m)", "note": "It rests on a trapped carrier's orbital in r²SCAN.", "r²SCAN": 1.28, "HSE06": 0.86, "DD-RSH-CAM": 1.9}, {"member": "MgZn3Se4 (P-43m)", "note": "It isn't settled in DD-RSH-CAM.", "r²SCAN": 1.0, "HSE06": 0.87}, {"member": "Mg3CdTe4 (P-43m)", "note": "It isn't settled in DD-RSH-CAM.", "r²SCAN+rVV10": 0.93, "HSE06": 0.72}, {"member": "MgZnSe2 (P-4m2)", "r²SCAN+rVV10": 1.21, "HSE06": 1.1, "DD-RSH-CAM": 2.28}, {"member": "MgZnO2 (Pmc2_1)", "note": "None is counted, though there may be one, in DD-RSH-CAM.", "r²SCAN": 3.29, "HSE06": 3.46}, {"member": "MgO (Fm-3m)", "note": "It has no larger supercell.", "r²SCAN": 3.86, "HSE06": 3.83, "DD-RSH-CAM": 6.11}, {"member": "MgAl2O4 (Fd-3m)", "r²SCAN": 4.05, "HSE06": 4.11, "DD-RSH-CAM": 6.61}], "agreement": {"margin": 0.05, "all methods": {"on_each_member's_sign": {"agree": 7, "disagree": 0}, "on_each_pair's_order": {"agree": 13, "disagree": 0, "too_close_to_tell": 1}}, "r²SCAN against HSE06": {"on_each_member's_sign": {"agree": 5, "disagree": 0}, "on_each_pair's_order": {"agree": 9, "disagree": 0, "too_close_to_tell": 1}, "mean_difference": 0.07, "mean_absolute_difference_as_percent_of_the_mean_size": 6.2, "mean_absolute_difference_in_changes_between_members_as_percent_of_their_mean_size": 14.5}, "DD-RSH-CAM against HSE06": {"on_each_member's_sign": {"agree": 4, "disagree": 0}, "on_each_pair's_order": {"agree": 6, "disagree": 0}, "mean_difference": 1.75, "mean_absolute_difference_as_percent_of_the_mean_size": 70.7, "mean_absolute_difference_in_changes_between_members_as_percent_of_their_mean_size": 43.9}, "r²SCAN+rVV10 against HSE06": {"on_each_member's_sign": {"agree": 2, "disagree": 0}, "on_each_pair's_order": {"agree": 1, "disagree": 0}, "mean_difference": 0.16, "mean_absolute_difference_as_percent_of_the_mean_size": 17.6, "mean_absolute_difference_in_changes_between_members_as_percent_of_their_mean_size": 26.3}}}, {"quantity": "formation energy from the elements at 0 K, with the Fermi level in mid-gap, in eV", "methods_and_checks": ["The guest comes from its element at 0 K, and any atom that it replaces returns to its own, so no compound limits their chemical potentials. The Fermi level is in the middle of HSE06's gap, and each method has its own lowest charge there. The elements have r²SCAN's structures and magnetic orders in each method, but for weak moments and moves worth under 0.05 eV, and any change that r²SCAN found in a larger supercell is added in each. Unless it's noted otherwise, the r²SCAN and rev-vdW-DF2 values are VASP's, shifted by our DFT code's difference from it on single points in r²SCAN. The HSE06 value comes from the same code and supercells as its levels, with no dispersion forces. The rev-vdW-DF2 value comes from single points in VASP on r²SCAN's structures and spins, at each charge within 0.5 eV of the lowest in r²SCAN. HSE06's and rev-vdW-DF2's formation energies haven't been checked against measurements."], "members": [{"member": "MgZn7Se8 (F-43m)", "note": "The charge in mid-gap is 0 in r²SCAN, −1 in HSE06.", "r²SCAN": 2.69, "HSE06": 2.4}, {"member": "MgZn3Se4 (P-43m)", "r²SCAN": 2.78, "HSE06": 2.43, "rev-vdW-DF2": 2.51}, {"member": "Mg3CdTe4 (P-43m)", "r²SCAN+rVV10": 2.41, "HSE06": 1.95, "rev-vdW-DF2": 2.11}, {"member": "MgZnSe2 (P-4m2)", "r²SCAN+rVV10": 2.95, "HSE06": 2.54, "rev-vdW-DF2": 2.66}, {"member": "MgZnO2 (Pmc2_1)", "r²SCAN": 5.02, "HSE06": 4.62, "rev-vdW-DF2": 5.15}, {"member": "MgO (Fm-3m)", "note": "It has no larger supercell.", "r²SCAN": 4.95, "HSE06": 4.56, "rev-vdW-DF2": 5.08}, {"member": "MgAl2O4 (Fd-3m)", "r²SCAN": 5.17, "HSE06": 4.72, "rev-vdW-DF2": 5.28}], "agreement": {"margin": 0.1, "all methods": {"on_each_member's_sign": {"agree": 7, "disagree": 0}, "on_each_pair's_order": {"agree": 16, "disagree": 0, "too_close_to_tell": 3}}, "rev-vdW-DF2 against HSE06": {"on_each_member's_sign": {"agree": 6, "disagree": 0}, "on_each_pair's_order": {"agree": 13, "disagree": 0, "too_close_to_tell": 2}, "mean_difference": 0.328, "mean_absolute_difference_as_percent_of_the_mean_size": 9.5, "mean_absolute_difference_in_changes_between_members_as_percent_of_their_mean_size": 17.8}, "r²SCAN against HSE06": {"on_each_member's_sign": {"agree": 5, "disagree": 0}, "on_each_pair's_order": {"agree": 7, "disagree": 0, "too_close_to_tell": 3}, "mean_difference": 0.376, "mean_absolute_difference_as_percent_of_the_mean_size": 10.0, "mean_absolute_difference_in_changes_between_members_as_percent_of_their_mean_size": 5.4}, "r²SCAN+rVV10 against HSE06": {"on_each_member's_sign": {"agree": 2, "disagree": 0}, "on_each_pair's_order": {"agree": 1, "disagree": 0}, "mean_difference": 0.435, "mean_absolute_difference_as_percent_of_the_mean_size": 19.4, "mean_absolute_difference_in_changes_between_members_as_percent_of_their_mean_size": 8.5}}}]}